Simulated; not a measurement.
{"formula": "GaGeO3", "space_group": "P-31m", "property": "electronic permittivity and Born charges", "method": {"name": "HSE06 perturbation theory, with the ions held, on the structure from r²SCAN", "program": "dft", "known_error": "In our tests of HSE06 on 19 crystals without moments, the electronic permittivity was typically 2% from the measured one, and at worst 35% too low."}, "notes": ["The indices and the reflectance, at normal incidence, hold well below the gap and above the vibrations, and the polarisability is by Clausius and Mossotti's relation. A single permittivity is a mean over directions, and the single index and the reflectance follow from the mean electronic permittivity. The principal indices are listed lowest first, and the birefringence is their spread.", "Tensors have x along a and y in the plane of a and b, and a Born tensor is that of the atom at its site's listed position, with a row for each direction of the field.", "The structure's stability wasn't tested in HSE06.", "The remaining notes are on the crystal's structure and ground state.", "The gap in r²SCAN is typically 20 to 30% too narrow, by our tests."], "structure": {"cell": {"a": 4.956, "c": 5.845}, "sites": [["Ga", "2c", "1/3", "2/3", 0], ["Ge", "2e", 0, 0, 0.2933], ["O", "6k", 0.3378, 0, 0.1868]], "relaxed_in": "r²SCAN", "starting_structure": "a calculated one from the Alexandria database"}, "values": {"electronic_permittivity": 3.54, "refractive_index": 1.88, "principal_refractive_indices": [1.859, 1.859, 1.923], "birefringence": 0.064, "reflectance_below_the_gap": 0.093, "electronic_polarisability_Å3_per_formula_unit": 6.8, "electronic_permittivity_tensor": [[3.46, 0, 0], [0, 3.46, 0], [0, 0, 3.7]], "born_charges_e": [{"site": "Ga", "mean": 3.36, "tensor": [[3.6, 0, 0], [0, 3.6, 0], [0, 0, 2.88]]}, {"site": "Ge", "mean": 2.94, "tensor": [[2.85, 0, 0], [0, 2.85, 0], [0, 0, 3.13]]}, {"site": "O", "mean": -2.1, "tensor": [[-2.55, 0, 0.86], [0, -1.75, 0], [0.89, 0, -2.0]]}]}, "ground_state": {"method": "r²SCAN", "program": "dft", "energy_above_hull_meV_per_atom": 44, "magnetic_order": "none"}, "run_times": {"this_property": ["HSE06 single point (10 atoms, 3×3×3 k-mesh): 8 s on 16 vCPUs (AMD EPYC).", "HSE06 DFPT permittivity and Born charges with their ground state (10 atoms, 3×3×3 k-mesh, 4×4×4 k-mesh for the field's response in a reduced basis, 800-point k-mesh for the sum of the electric susceptibility, 18-point k-mesh for the exact exchange in that response): 5.5 min on 16 vCPUs (AMD EPYC).", "Together these used 91 vCPU-minutes."]}}